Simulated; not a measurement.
{"series": "Loss of vinyl from M(vinyl)Cl as a radical, in the gas", "what_changes": "the central atom, M", "about": "These values are gathered from the members' own records, and the series may have further members that aren't given here. A pair of members is compared in the methods that have both. The methods disagree on it if two put it in opposite orders, each by more than any stated margin, and it's otherwise too close to tell if one is within that margin. Signs are counted likewise. A percentage is null where the mean size is within the margin. Agreement between methods doesn't show that they're right.", "quantities": [{"quantity": "the reaction's enthalpy at 298 K, in kJ/mol", "methods_and_checks": ["Single points, in Gaussian bases, on PBE0-D3(BJ) structures, with shared vibrational and spin–orbit terms. CCSD(T) is in a triple-zeta basis, with MP2's correction to quadruple zeta. A member may never have been made. The check that follows covers only the members that are marked as within it. On 36 measured main-group bond enthalpies (nearly all to H, halogens or alkyls, and none of them to Ga or In), ωB97M-V is off by a mean of 10 kJ/mol (3.1%), and passes the marks that were set beforehand."], "members": [{"member": "Mg(vinyl)Cl", "ωB97M-V": 305.2, "PBE0-D3(BJ)": 280.3, "r²SCAN-D4": 268.3, "ωB97M(2)": 291.3, "CCSD(T)": 298.0}, {"member": "Zn(vinyl)Cl", "ωB97M-V": 341.5, "PBE0-D3(BJ)": 327.0, "r²SCAN-D4": 319.1, "ωB97M(2)": 346.5, "CCSD(T)": 354.3}, {"member": "Se(vinyl)Cl", "ωB97M-V": 295.6, "PBE0-D3(BJ)": 297.6, "r²SCAN-D4": 284.8, "ωB97M(2)": 305.4, "CCSD(T)": 299.3}, {"member": "Te(vinyl)Cl", "note": "TeCl has a degenerate ground state, whose spin–orbit lowering (about 22 kJ/mol to first order) is treated only roughly, and may be missed in part or wholly. Every method shares that error.", "ωB97M-V": 251.3, "PBE0-D3(BJ)": 253.8, "r²SCAN-D4": 239.6, "ωB97M(2)": 261.8, "CCSD(T)": 257.6}], "agreement": {"margin": 4.0, "all methods": {"on_each_member's_sign": {"agree": 4, "disagree": 0}, "on_each_pair's_order": {"agree": 5, "disagree": 1}}, "PBE0-D3(BJ) against ωB97M-V": {"on_each_member's_sign": {"agree": 4, "disagree": 0}, "on_each_pair's_order": {"agree": 5, "disagree": 1}, "mean_difference": -8.72, "mean_absolute_difference_as_percent_of_the_mean_size": 3.7, "mean_absolute_difference_in_changes_between_members_as_percent_of_their_mean_size": 35.2}, "r²SCAN-D4 against ωB97M-V": {"on_each_member's_sign": {"agree": 4, "disagree": 0}, "on_each_pair's_order": {"agree": 5, "disagree": 1}, "mean_difference": -20.4, "mean_absolute_difference_as_percent_of_the_mean_size": 6.9, "mean_absolute_difference_in_changes_between_members_as_percent_of_their_mean_size": 31.8}, "ωB97M(2) against ωB97M-V": {"on_each_member's_sign": {"agree": 4, "disagree": 0}, "on_each_pair's_order": {"agree": 5, "disagree": 1}, "mean_difference": 2.85, "mean_absolute_difference_as_percent_of_the_mean_size": 3.3, "mean_absolute_difference_in_changes_between_members_as_percent_of_their_mean_size": 27.8}, "CCSD(T) against ωB97M-V": {"on_each_member's_sign": {"agree": 4, "disagree": 0}, "on_each_pair's_order": {"agree": 5, "disagree": 0, "too_close_to_tell": 1}, "mean_difference": 3.9, "mean_absolute_difference_as_percent_of_the_mean_size": 2.5, "mean_absolute_difference_in_changes_between_members_as_percent_of_their_mean_size": 22.3}}}, {"quantity": "the length of the bond that breaks, in Å", "methods_and_checks": ["Relaxed in PBE0-D3(BJ), in the DFT code. On 33 measured gas-phase bond lengths, PBE0-D3(BJ) is off by a mean of 0.009 Å (0.5%), and passes the marks that were set beforehand."], "members": [{"member": "Mg(vinyl)Cl", "PBE0-D3(BJ)": 2.055}, {"member": "Zn(vinyl)Cl", "PBE0-D3(BJ)": 1.896}, {"member": "Se(vinyl)Cl", "PBE0-D3(BJ)": 1.883}, {"member": "Te(vinyl)Cl", "PBE0-D3(BJ)": 2.083}]}]}